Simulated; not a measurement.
{"formula": "Ir3Si4", "space_group": "Pnma", "property": "shifts of the vibrations at Γ with pressure", "method": {"name": "harmonic modes at Γ, from force constants by perturbation theory in r²SCAN, in cells with 2% less and more volume, with the shape and atoms relaxed", "program": "The DFT code, with our own scripts for the modes and their slopes", "known_error": "In our only test on a metal, Sb, the slope was nearly twice the measured one, while in 14 insulators without moments, half of 62 measured slopes, all under 10 cm⁻¹ per GPa, were met within 0.4."}, "notes": ["A Grüneisen parameter is −d ln ν/d ln V, and a slope is that times the frequency over the bulk modulus, both at zero pressure and 0 K.", "Under 50 cm⁻¹ neither a Grüneisen parameter nor a slope counts as a value, since a small error in the forces can change them much.", "In our tests, two codes' Grüneisen parameters differed by up to 0.15 for lines above 170 cm⁻¹, and mostly by up to 0.4 for those from 90 to 150, and none under 90 was compared. For a line near 90 cm⁻¹ that pressure softens fast, they were −5.9 and −4.4.", "In our tests on 20 non-magnetic metals in r²SCAN, 1.5 times the k-points along each axis changed the highest line's Grüneisen parameter by 3% or less in 18, and by 10 and 14% in the other two.", "The k-points can move a metal's low modes far: in our tests a denser mesh raised one by half in one metal, and made a large imaginary one real in another.", "The values leave out spin–orbit coupling."], "caution": "Some of these results are doubtful; see the notes after them.", "values": {"highest_mode_slope_cm-1_per_GPa": 2.5, "highest_mode_gruneisen_parameter": 1.1, "least_gruneisen_parameter_of_modes_from_50_cm-1": 1.1, "modes": [{"frequency_cm-1": 41, "symmetry": "Au", "allowed_in": "neither Raman nor infrared", "gruneisen_parameter": null, "slope_cm-1_per_GPa": null, "kinetic_energy_and_motion": "Ir 87%"}, {"frequency_cm-1": 44, "symmetry": "B3g", "allowed_in": "Raman", "gruneisen_parameter": null, "slope_cm-1_per_GPa": null, "kinetic_energy_and_motion": "Ir 86%"}, {"frequency_cm-1": 49, "symmetry": "Ag", "allowed_in": "Raman", "gruneisen_parameter": null, "slope_cm-1_per_GPa": null, "kinetic_energy_and_motion": "Ir 86%"}, {"frequency_cm-1": 55, "symmetry": "B3u", "allowed_in": "infrared", "gruneisen_parameter": 1.8, "slope_cm-1_per_GPa": 0.5, "kinetic_energy_and_motion": "Ir 88%"}, {"frequency_cm-1": 58, "symmetry": "B1g", "allowed_in": "Raman", "gruneisen_parameter": 2.6, "slope_cm-1_per_GPa": 0.7, "kinetic_energy_and_motion": "Ir 91%"}, {"frequency_cm-1": 70, "symmetry": "Au", "allowed_in": "neither Raman nor infrared", "gruneisen_parameter": 2.0, "slope_cm-1_per_GPa": 0.7, "kinetic_energy_and_motion": "Ir 97%"}, {"frequency_cm-1": 72, "symmetry": "B2u", "allowed_in": "infrared", "gruneisen_parameter": 1.8, "slope_cm-1_per_GPa": 0.6, "kinetic_energy_and_motion": "Ir 95%"}, {"frequency_cm-1": 80, "symmetry": "B1u", "allowed_in": "infrared", "gruneisen_parameter": 2.2, "slope_cm-1_per_GPa": 0.8, "kinetic_energy_and_motion": "Ir 95%"}, {"frequency_cm-1": 82, "symmetry": "B2g", "allowed_in": "Raman", "gruneisen_parameter": 1.9, "slope_cm-1_per_GPa": 0.7, "kinetic_energy_and_motion": "Ir 91%"}, {"frequency_cm-1": 93, "symmetry": "B3u", "allowed_in": "infrared", "gruneisen_parameter": 2.1, "slope_cm-1_per_GPa": 0.9, "kinetic_energy_and_motion": "Ir 94%"}, {"frequency_cm-1": 97, "symmetry": "B2g", "allowed_in": "Raman", "gruneisen_parameter": 2.0, "slope_cm-1_per_GPa": 0.9, "kinetic_energy_and_motion": "Ir 90%"}, {"frequency_cm-1": 97, "symmetry": "B3g", "allowed_in": "Raman", "gruneisen_parameter": 2.5, "slope_cm-1_per_GPa": 1.1, "kinetic_energy_and_motion": "Ir 99%"}, {"frequency_cm-1": 97, "symmetry": "B1g", "allowed_in": "Raman", "gruneisen_parameter": 2.5, "slope_cm-1_per_GPa": 1.1, "kinetic_energy_and_motion": "Ir 99%"}, {"frequency_cm-1": 100, "symmetry": "B1u", "allowed_in": "infrared", "gruneisen_parameter": 2.0, "slope_cm-1_per_GPa": 0.9, "kinetic_energy_and_motion": "Ir 87%"}, {"frequency_cm-1": 102, "symmetry": "Ag", "allowed_in": "Raman", "gruneisen_parameter": 1.7, "slope_cm-1_per_GPa": 0.8, "kinetic_energy_and_motion": "Ir 98%"}, {"frequency_cm-1": 114, "symmetry": "B2u", "allowed_in": "infrared", "gruneisen_parameter": 2.7, "slope_cm-1_per_GPa": 1.4, "kinetic_energy_and_motion": "Ir 93%"}, {"frequency_cm-1": 115, "symmetry": "B3g", "allowed_in": "Raman", "gruneisen_parameter": 2.6, "slope_cm-1_per_GPa": 1.4, "kinetic_energy_and_motion": "Ir 94%"}, {"frequency_cm-1": 118, "symmetry": "Au", "allowed_in": "neither Raman nor infrared", "gruneisen_parameter": 1.9, "slope_cm-1_per_GPa": 1.0, "kinetic_energy_and_motion": "Ir 93%"}, {"frequency_cm-1": 119, "symmetry": "B1g", "allowed_in": "Raman", "gruneisen_parameter": 1.8, "slope_cm-1_per_GPa": 1.0, "kinetic_energy_and_motion": "Ir 94%"}, {"frequency_cm-1": 129, "symmetry": "B2g", "allowed_in": "Raman", "gruneisen_parameter": 1.7, "slope_cm-1_per_GPa": 1.0, "kinetic_energy_and_motion": "Ir 97%"}, {"frequency_cm-1": 131, "symmetry": "B1u", "allowed_in": "infrared", "gruneisen_parameter": 1.3, "slope_cm-1_per_GPa": 0.8, "kinetic_energy_and_motion": "Ir 97%"}, {"frequency_cm-1": 140, "symmetry": "Ag", "allowed_in": "Raman", "gruneisen_parameter": 1.9, "slope_cm-1_per_GPa": 1.2, "kinetic_energy_and_motion": "Ir 94%"}, {"frequency_cm-1": 146, "symmetry": "B2g", "allowed_in": "Raman", "gruneisen_parameter": 1.8, "slope_cm-1_per_GPa": 1.2, "kinetic_energy_and_motion": "Ir 95%"}, {"frequency_cm-1": 156, "symmetry": "Ag", "allowed_in": "Raman", "gruneisen_parameter": 1.7, "slope_cm-1_per_GPa": 1.2, "kinetic_energy_and_motion": "Ir 99%"}, {"frequency_cm-1": 162, "symmetry": "B3u", "allowed_in": "infrared", "gruneisen_parameter": 1.9, "slope_cm-1_per_GPa": 1.4, "kinetic_energy_and_motion": "Ir 94%"}, {"frequency_cm-1": 163, "symmetry": "B3u", "allowed_in": "infrared", "gruneisen_parameter": 1.3, "slope_cm-1_per_GPa": 1.0, "kinetic_energy_and_motion": "Ir 95%"}, {"frequency_cm-1": 164, "symmetry": "Ag", "allowed_in": "Raman", "gruneisen_parameter": 2.0, "slope_cm-1_per_GPa": 1.5, "kinetic_energy_and_motion": "Ir 96%"}, {"frequency_cm-1": 169, "symmetry": "B2g", "allowed_in": "Raman", "gruneisen_parameter": 1.6, "slope_cm-1_per_GPa": 1.3, "kinetic_energy_and_motion": "Ir 96%"}, {"frequency_cm-1": 175, "symmetry": "B1u", "allowed_in": "infrared", "gruneisen_parameter": 1.96, "slope_cm-1_per_GPa": 1.6, "kinetic_energy_and_motion": "Ir 94%"}, {"frequency_cm-1": 194, "symmetry": "B3u", "allowed_in": "infrared", "gruneisen_parameter": 1.62, "slope_cm-1_per_GPa": 1.4, "kinetic_energy_and_motion": "Ir 97%"}, {"frequency_cm-1": 196, "symmetry": "B2g", "allowed_in": "Raman", "gruneisen_parameter": 1.64, "slope_cm-1_per_GPa": 1.5, "kinetic_energy_and_motion": "Ir 96%"}, {"frequency_cm-1": 196, "symmetry": "B1u", "allowed_in": "infrared", "gruneisen_parameter": 1.51, "slope_cm-1_per_GPa": 1.4, "kinetic_energy_and_motion": "Ir 97%"}, {"frequency_cm-1": 198, "symmetry": "Ag", "allowed_in": "Raman", "gruneisen_parameter": 1.56, "slope_cm-1_per_GPa": 1.4, "kinetic_energy_and_motion": "Ir 97%"}, {"frequency_cm-1": 245, "symmetry": "B2g", "allowed_in": "Raman", "gruneisen_parameter": 1.36, "slope_cm-1_per_GPa": 1.5, "kinetic_energy_and_motion": "Si 92%; stretches Ir–Si"}, {"frequency_cm-1": 246, "symmetry": "Ag", "allowed_in": "Raman", "gruneisen_parameter": 1.33, "slope_cm-1_per_GPa": 1.5, "kinetic_energy_and_motion": "Si 93%; stretches Ir–Si"}, {"frequency_cm-1": 247, "symmetry": "B3u", "allowed_in": "infrared", "gruneisen_parameter": 1.39, "slope_cm-1_per_GPa": 1.6, "kinetic_energy_and_motion": "Si 86%; stretches Ir–Si"}, {"frequency_cm-1": 248, "symmetry": "B1u", "allowed_in": "infrared", "gruneisen_parameter": 1.29, "slope_cm-1_per_GPa": 1.5, "kinetic_energy_and_motion": "Si 87%; stretches Ir–Si"}, {"frequency_cm-1": 264, "symmetry": "B1u", "allowed_in": "infrared", "gruneisen_parameter": 1.54, "slope_cm-1_per_GPa": 1.9, "kinetic_energy_and_motion": "Si 93%; stretches Ir–Si"}, {"frequency_cm-1": 267, "symmetry": "B3u", "allowed_in": "infrared", "gruneisen_parameter": 1.35, "slope_cm-1_per_GPa": 1.7, "kinetic_energy_and_motion": "Si 86%; stretches Ir–Si"}, {"frequency_cm-1": 267, "symmetry": "B2u", "allowed_in": "infrared", "gruneisen_parameter": 2.56, "slope_cm-1_per_GPa": 3.2, "kinetic_energy_and_motion": "Si 96%; stretches Ir–Si"}, {"frequency_cm-1": 267, "symmetry": "Au", "allowed_in": "neither Raman nor infrared", "gruneisen_parameter": 2.6, "slope_cm-1_per_GPa": 3.2, "kinetic_energy_and_motion": "Si 95%; stretches Ir–Si"}, {"frequency_cm-1": 270, "symmetry": "Ag", "allowed_in": "Raman", "gruneisen_parameter": 1.58, "slope_cm-1_per_GPa": 2.0, "kinetic_energy_and_motion": "Si 97%; stretches Ir–Si"}, {"frequency_cm-1": 270, "symmetry": "B1g", "allowed_in": "Raman", "gruneisen_parameter": 2.59, "slope_cm-1_per_GPa": 3.2, "kinetic_energy_and_motion": "Si 96%; stretches Ir–Si"}, {"frequency_cm-1": 270, "symmetry": "B3g", "allowed_in": "Raman", "gruneisen_parameter": 2.57, "slope_cm-1_per_GPa": 3.2, "kinetic_energy_and_motion": "Si 96%; stretches Ir–Si"}, {"frequency_cm-1": 290, "symmetry": "B2u", "allowed_in": "infrared", "gruneisen_parameter": 1.32, "slope_cm-1_per_GPa": 1.8, "kinetic_energy_and_motion": "Si 88%; stretches Ir–Si"}, {"frequency_cm-1": 290, "symmetry": "Au", "allowed_in": "neither Raman nor infrared", "gruneisen_parameter": 1.15, "slope_cm-1_per_GPa": 1.6, "kinetic_energy_and_motion": "Si 91%"}, {"frequency_cm-1": 306, "symmetry": "B3g", "allowed_in": "Raman", "gruneisen_parameter": 2.07, "slope_cm-1_per_GPa": 2.9, "kinetic_energy_and_motion": "Si 91%; stretches Ir–Si"}, {"frequency_cm-1": 309, "symmetry": "B2g", "allowed_in": "Raman", "gruneisen_parameter": 1.25, "slope_cm-1_per_GPa": 1.8, "kinetic_energy_and_motion": "Si 92%; stretches Ir–Si"}, {"frequency_cm-1": 311, "symmetry": "B2u", "allowed_in": "infrared", "gruneisen_parameter": 1.92, "slope_cm-1_per_GPa": 2.8, "kinetic_energy_and_motion": "Si 94%; stretches Ir–Si"}, {"frequency_cm-1": 320, "symmetry": "B1g", "allowed_in": "Raman", "gruneisen_parameter": 1.86, "slope_cm-1_per_GPa": 2.8, "kinetic_energy_and_motion": "Si 96%; stretches Ir–Si"}, {"frequency_cm-1": 321, "symmetry": "B1u", "allowed_in": "infrared", "gruneisen_parameter": 1.32, "slope_cm-1_per_GPa": 2.0, "kinetic_energy_and_motion": "Si 95%; stretches Ir–Si"}, {"frequency_cm-1": 325, "symmetry": "Au", "allowed_in": "neither Raman nor infrared", "gruneisen_parameter": 1.89, "slope_cm-1_per_GPa": 2.8, "kinetic_energy_and_motion": "Si 97%; stretches Ir–Si"}, {"frequency_cm-1": 333, "symmetry": "Ag", "allowed_in": "Raman", "gruneisen_parameter": 1.46, "slope_cm-1_per_GPa": 2.2, "kinetic_energy_and_motion": "Si 97%; stretches Ir–Si"}, {"frequency_cm-1": 338, "symmetry": "B2g", "allowed_in": "Raman", "gruneisen_parameter": 1.34, "slope_cm-1_per_GPa": 2.1, "kinetic_energy_and_motion": "Si 97%; stretches Ir–Si"}, {"frequency_cm-1": 341, "symmetry": "B3u", "allowed_in": "infrared", "gruneisen_parameter": 1.85, "slope_cm-1_per_GPa": 2.9, "kinetic_energy_and_motion": "Si 97%; stretches Ir–Si"}, {"frequency_cm-1": 354, "symmetry": "Ag", "allowed_in": "Raman", "gruneisen_parameter": 1.39, "slope_cm-1_per_GPa": 2.3, "kinetic_energy_and_motion": "Si 96%; stretches Ir–Si"}, {"frequency_cm-1": 355, "symmetry": "B1u", "allowed_in": "infrared", "gruneisen_parameter": 1.61, "slope_cm-1_per_GPa": 2.6, "kinetic_energy_and_motion": "Si 96%; stretches Ir–Si"}, {"frequency_cm-1": 358, "symmetry": "B3g", "allowed_in": "Raman", "gruneisen_parameter": 1.23, "slope_cm-1_per_GPa": 2.0, "kinetic_energy_and_motion": "Si 96%"}, {"frequency_cm-1": 359, "symmetry": "B1g", "allowed_in": "Raman", "gruneisen_parameter": 1.26, "slope_cm-1_per_GPa": 2.1, "kinetic_energy_and_motion": "Si 96%; stretches Ir–Si"}, {"frequency_cm-1": 363, "symmetry": "Ag", "allowed_in": "Raman", "gruneisen_parameter": 1.59, "slope_cm-1_per_GPa": 2.7, "kinetic_energy_and_motion": "Si 99%; stretches Ir–Si"}, {"frequency_cm-1": 365, "symmetry": "B2g", "allowed_in": "Raman", "gruneisen_parameter": 1.75, "slope_cm-1_per_GPa": 3.0, "kinetic_energy_and_motion": "Si 94%; stretches Ir–Si"}, {"frequency_cm-1": 369, "symmetry": "B3u", "allowed_in": "infrared", "gruneisen_parameter": 1.38, "slope_cm-1_per_GPa": 2.4, "kinetic_energy_and_motion": "Si 97%; stretches Ir–Si"}, {"frequency_cm-1": 371, "symmetry": "B1u", "allowed_in": "infrared", "gruneisen_parameter": 1.24, "slope_cm-1_per_GPa": 2.1, "kinetic_energy_and_motion": "Si 99%; stretches Ir–Si"}, {"frequency_cm-1": 373, "symmetry": "B3u", "allowed_in": "infrared", "gruneisen_parameter": 1.34, "slope_cm-1_per_GPa": 2.3, "kinetic_energy_and_motion": "Si 97%; stretches Ir–Si"}, {"frequency_cm-1": 384, "symmetry": "B2g", "allowed_in": "Raman", "gruneisen_parameter": 1.41, "slope_cm-1_per_GPa": 2.5, "kinetic_energy_and_motion": "Si 96%; stretches Ir–Si"}, {"frequency_cm-1": 392, "symmetry": "B1u", "allowed_in": "infrared", "gruneisen_parameter": 1.98, "slope_cm-1_per_GPa": 3.6, "kinetic_energy_and_motion": "Si 92%; stretches Ir–Si"}, {"frequency_cm-1": 405, "symmetry": "B2g", "allowed_in": "Raman", "gruneisen_parameter": 1.27, "slope_cm-1_per_GPa": 2.4, "kinetic_energy_and_motion": "Si 99%"}, {"frequency_cm-1": 405, "symmetry": "Ag", "allowed_in": "Raman", "gruneisen_parameter": 1.26, "slope_cm-1_per_GPa": 2.4, "kinetic_energy_and_motion": "Si 99%"}, {"frequency_cm-1": 408, "symmetry": "B1u", "allowed_in": "infrared", "gruneisen_parameter": 1.18, "slope_cm-1_per_GPa": 2.2, "kinetic_energy_and_motion": "Si 97%"}, {"frequency_cm-1": 409, "symmetry": "B3u", "allowed_in": "infrared", "gruneisen_parameter": 1.16, "slope_cm-1_per_GPa": 2.2, "kinetic_energy_and_motion": "Si 98%"}, {"frequency_cm-1": 416, "symmetry": "Ag", "allowed_in": "Raman", "gruneisen_parameter": 1.73, "slope_cm-1_per_GPa": 3.3, "kinetic_energy_and_motion": "Si 94%; stretches Ir–Si"}, {"frequency_cm-1": 420, "symmetry": "B3u", "allowed_in": "infrared", "gruneisen_parameter": 1.7, "slope_cm-1_per_GPa": 3.3, "kinetic_energy_and_motion": "Si 96%; stretches Ir–Si"}, {"frequency_cm-1": 427, "symmetry": "B2g", "allowed_in": "Raman", "gruneisen_parameter": 1.53, "slope_cm-1_per_GPa": 3.0, "kinetic_energy_and_motion": "Si 98%; stretches Ir–Si"}, {"frequency_cm-1": 434, "symmetry": "B2u", "allowed_in": "infrared", "gruneisen_parameter": 1.41, "slope_cm-1_per_GPa": 2.8, "kinetic_energy_and_motion": "Si 94%; stretches Ir–Si"}, {"frequency_cm-1": 436, "symmetry": "Au", "allowed_in": "neither Raman nor infrared", "gruneisen_parameter": 1.42, "slope_cm-1_per_GPa": 2.9, "kinetic_energy_and_motion": "Si 94%; stretches Ir–Si"}, {"frequency_cm-1": 438, "symmetry": "B3g", "allowed_in": "Raman", "gruneisen_parameter": 1.4, "slope_cm-1_per_GPa": 2.8, "kinetic_energy_and_motion": "Si 95%; stretches Ir–Si"}, {"frequency_cm-1": 440, "symmetry": "B1g", "allowed_in": "Raman", "gruneisen_parameter": 1.41, "slope_cm-1_per_GPa": 2.9, "kinetic_energy_and_motion": "Si 95%; stretches Ir–Si"}, {"frequency_cm-1": 476, "symmetry": "Ag", "allowed_in": "Raman", "gruneisen_parameter": 1.17, "slope_cm-1_per_GPa": 2.6, "kinetic_energy_and_motion": "Si 95%; stretches Ir–Si"}, {"frequency_cm-1": 478, "symmetry": "B1u", "allowed_in": "infrared", "gruneisen_parameter": 1.14, "slope_cm-1_per_GPa": 2.5, "kinetic_energy_and_motion": "Si 95%; stretches Ir–Si"}, {"frequency_cm-1": 481, "symmetry": "B2g", "allowed_in": "Raman", "gruneisen_parameter": 1.11, "slope_cm-1_per_GPa": 2.5, "kinetic_energy_and_motion": "Si 95%; stretches Ir–Si"}, {"frequency_cm-1": 485, "symmetry": "B3u", "allowed_in": "infrared", "gruneisen_parameter": 1.1, "slope_cm-1_per_GPa": 2.5, "kinetic_energy_and_motion": "Si 96%; stretches Ir–Si"}], "bulk_modulus_GPa": 216, "percent_change_of_axes_for_1_percent_of_volume": {"a": 0.3, "b": 0.35, "c": 0.36}}, "structure": {"cell": {"a": 18.9, "b": 3.7, "c": 5.809}, "sites": [["Ir", "4c", 0.0314, 0.25, 0.1964], ["Ir", "4c", 0.1763, 0.25, 0.0012], ["Ir", "4c", 0.3262, 0.25, 0.107], ["Si", "4c", 0.1436, 0.25, 0.3884], ["Si", "4c", 0.27, 0.25, 0.7175], ["Si", "4c", 0.4092, 0.25, 0.4226], ["Si", "4c", 0.4503, 0.25, 0.9738]], "relaxed_in": "r²SCAN", "starting_structure": "a calculated one from the Materials Project"}, "ground_state": {"method": "r²SCAN", "program": "dft", "energy_above_hull_meV_per_atom": 0, "magnetic_order": "none"}, "notes_on_the_results": {"notes": ["If it's really a metal, free electrons largely hide the infrared lines.", "A separate calculation of its harmonic spectrum, by frozen waves, found no imaginary mode at its own wavevectors."]}, "run_times": {"this_property": ["r²SCAN relaxation in a fixed cell, 6 runs (28 atoms, 216 k-points): from 35 s (3 steps) to 56 s (5 steps) on 16 vCPUs (AMD EPYC), summing to 4.4 min.", "r²SCAN DFPT Γ-point phonons with their ground state, 3 runs (28 atoms, 216 k-points): 94 to 98 min each on 16 vCPUs (AMD EPYC), summing to 4.8 h.", "Together these used 78 vCPU-hours."]}}